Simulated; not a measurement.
{"formula": "ZrCo3B", "space_group": "Pm-3m", "property": "orbital make-up of the electronic states", "method": {"name": "r²SCAN, with Löwdin's projections of the states", "program": "our DFT code", "known_error": "In our tests on 61 crystals, our DFT code and VASP agreed within 0.05 eV on a centre and 1 point on a share nine times in ten, but another choice of orbitals often changes a share by 10 to 60% of itself, and typically moves a centre by 0.1 eV, or by 0.3 for an early metal's d and 0.7 for a metal's p."}, "notes": ["Our DFT code projects the states on free atoms' orbitals, made orthogonal by Löwdin's method, and our own script averages over energy, so counts and shares are approximate.", "A shell's centre is the mean energy of the middle 80% of its filled states, over all its element's atoms, and its marks are the means around their 10% and 90% points. Its count includes its share of the bonds, so a formally empty shell has one too.", "Energies are from the Fermi level, and states are counted down to −12 eV, or −17 for Zr 4d and B 2p. A shell may have gaps between its marks, so its centre is a mean and needn't be a level. Weight in a distant band can pull a mark far out, and the centre too.", "Densities of states are of both spins, and are converged to about 5%, except beside narrow peaks and in dips. Those at the Fermi level are averaged over about 0.1 eV, so beside a steep edge they take in its tail.", "The rest of the states lies in shells that aren't named, such as most elements' outer s, or in no orbital, as between the atoms. Most metals' empty p shells aren't projected on, so their neighbours' counts and shares take in part of that weight.", "The remaining notes are on the crystal's structure and ground state.", "r²SCAN puts the magnetic metals Cr, Fe and Co too low in energy beside many of their compounds, so one that has been made can seem unstable, most of all where that element is among its competing phases.", "r²SCAN can give a metal moments that are too large, or that the real one lacks, and can choose the wrong order."], "caution": "The crystal's structure or ground state is in some doubt; see the notes after the results.", "structure": {"cell": {"a": 3.863}, "sites": [["Zr", "1a", 0, 0, 0], ["Co", "3c", 0, 0.5, 0.5], ["B", "1b", 0.5, 0.5, 0.5]], "relaxed_in": "r²SCAN", "starting_structure": "a calculated one from the Alexandria database"}, "values": {"filled_shells": {"Zr 4d": {"electrons_per_atom": 3.0, "centre_eV": -2.98, "lower_mark_eV": -5.4, "upper_mark_eV": -1.3}, "Co 3d": {"electrons_per_atom": 7.9, "centre_eV": -2.29, "lower_mark_eV": -4.4, "upper_mark_eV": -0.9}, "B 2p": {"electrons_per_atom": 2.8, "centre_eV": -4.75, "lower_mark_eV": -6.3, "upper_mark_eV": -2.2}}, "states_at_the_fermi_level_per_eV_per_atom": 0.28, "mean_states_per_eV_per_atom_in_ranges_from_the_fermi_level": {"−1.5 to 0 eV": 1.04, "−0.3 to 0 eV": 0.41, "0 to 0.3 eV": 0.14, "0 to 1.5 eV": 0.75}, "shares_at_the_fermi_level_percent": {"Co 3d": 87, "Zr 4d": 4, "B 2p": 4, "the rest": 6}, "states_at_the_fermi_level_per_eV_per_atom_of_its_element": {"Zr 4d": 0.05, "Co 3d": 0.4, "B 2p": 0.049}}, "ground_state": {"method": "r²SCAN", "program": "our DFT code", "energy_above_hull_meV_per_atom": 140, "magnetic_order": "antiferromagnetic"}, "notes_on_the_results": {"notes": ["Within 1.5 eV of the Fermi level the density of states, per eV and atom and averaged over about 0.1 eV, is highest (2.39) at −1.20 eV. Within 1.5 eV of the Fermi level it is lowest (0.13) at +0.15 eV.", "The remaining notes are on the crystal's structure and ground state.", "In its magnetic order, a distortion strains the crystal by up to 2.4%, which is averaged out in the structure that is given."]}, "run_times": {"this_property": ["Our DFT code, r²SCAN single point with density of states (10 atoms, 8×8×8 k-mesh, 15×15×15 k-mesh for the density of states, spin-polarised): 33 s on 16 vCPUs (AMD EPYC)."]}}